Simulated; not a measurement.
{"formula": "Li6TeO6", "space_group": "R-3", "property": "band gap", "method": {"name": "HSE06, without phonons or spin–orbit coupling, but for the values that name the coupling", "program": "dft"}, "notes": ["HSE06's band edges were sought on its k-mesh, at points where the ground state's bands lie at or near their edges, and where its own levels pointed to a narrower gap. So a place that symmetry doesn't fix is usually taken from those bands, and is only rough.", "The change that spin–orbit coupling makes to the gap is from HSE06 made self-consistent with it.", "Coordinates of k are in the reciprocal axes of the conventional cell."], "caution": "The crystal's structure or ground state is in some doubt; see the notes after the results.", "values": {"band_gap_eV": 5.04, "gap_type": "indirect", "valence_top_at": "near k = (0.25, 0.62, 0)", "conduction_bottom_at": "Γ", "least_direct_gap_eV": 5.24, "least_direct_gap_at": "Γ", "band_gap_with_spin_orbit_eV": 5.05, "least_direct_gap_with_spin_orbit_eV": 5.25}, "structure": {"cell": {"a": 7.889, "c": 6.96}, "sites": [["Li", "18f", 0.0272, 0.2685, 0.6731], ["Te", "3a", 0, 0, 0], ["O", "18f", 0.0642, 0.225, 0.1592]], "relaxed_in": "r²SCAN", "starting_structure": "a measured one from the Crystallography Open Database"}, "ground_state": {"method": "r²SCAN", "program": "dft", "energy_above_hull_meV_per_atom": 0, "band_gap_eV": 3.9, "band_gap_with_spin_orbit_eV": 3.9, "magnetic_order": "none"}, "notes_on_the_results": {"notes": ["The remaining notes are on the crystal's structure and ground state.", "Learned potentials relaxed some other structures of this formula and put them higher, and DFT didn't calculate them, so one may still be lower."], "on_the_method": {"known_error": "In our tests on crystals other than halides to which it gave 4 to 6 eV, HSE06 missed 14 measured band gaps by 0.4 eV on average, nearly always too narrow, and 28 edges of absorption by as much, either way."}}, "run_times": {"this_property": ["HSE06 single point with band energies, 2 runs (13 atoms, 54 k-points): 11 s (bands at 3 k-points) and 14 s (bands at 1 k-point) on 16 vCPUs (AMD EPYC).", "HSE06+SOC single point with band energies (13 atoms, 54 k-points, bands at 1 k-point): 58 s on 16 vCPUs (AMD EPYC).", "Together these used 22 vCPU-minutes."]}}